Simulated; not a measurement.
{"material": "amorphous SiO₂/largely crystalline HfO₂ with an oxide layer of 75% Be and 25% Sc", "family": "dipole layers between amorphous silica and largely crystalline hafnia", "design": {"dopant": "Sc", "codopant": "Be", "share": 75}, "added_cations_1e14_per_cm2": {"Be": 5.44, "Sc": 1.81}, "method": "Learned potentials made this structure. NEP89 quenched the two films, and PET-MAD relaxed them, and then, with every mass set to 25 u, melted the middle of the stack at 5000 K, held it at 3200 K for 4.5 ps, cooled it to 1400 K in 9 ps and then to 100 K, and relaxed it. r²SCAN at 500 eV (PAW, Γ point, dipole correction) then relaxed it for up to 12 steps, towards 0.12 eV/Å. Atoms tagged 0 stayed where the potentials put them, and those tagged 2 moved as one body. The undoped stacks' and crystalline oxides' values were calculated beforehand in the DFT code, with the same PAW files. A threshold shift is the vacuum step of a blank, which is the same stack with a layer of HfO₂, less this stack's.", "check_against_measurements": "This method missed its check: for six elements, differences between mean shifts were 0.32 V off, where 0.25 was allowed and predicting no change gives 0.44. That supports a large change's direction, and not its size. The other quantities are unchecked. No measured shift was compared for Be. Measured with Sc alone, in other stacks: −0.05 V for a whole film of its oxide, with fixed charge taken out (Adachi et al., ECS Transactions 11(4), 157, 2007).", "limits": "There is no silicon channel, gate metal or fixed charge, and the layer was put at the interface by hand. The potentials have no explicit long-range electrostatics. PET-MAD's energies favour large dipoles more than r²SCAN's do, so it probably exaggerates differences between layers. The slab's free faces can set its gap. The melt's height is fixed by an assumed volume for each oxide, which the added thickness mostly repeats.", "note": "This is one small glass. Its step scatters from glass to glass by 0.6 to 1.2 V, depending on the layer, so only the mean of many is a prediction. A state's shares are as the DFT code divides it among the atoms, and another division would give other shares.", "zero_of_the_shifts": "The blank only adds HfO₂ to HfO₂, which should shift nothing, yet its vacuum step lies 0.26 ± 0.05 V from that of the stack with no layer, for an unknown cause. So the zero of these shifts is unsure by about that much, and those from the blank were mostly more negative than the measured ones.", "threshold_shift_of_all_cells_V": {"mean": 0.051, "standard_error": 0.065, "cells": 128, "mean_from_the_stack_with_no_layer": 0.316}, "r2SCAN": {"vacuum_step_hafnia_less_silica_eV": -0.549, "slab_gap_eV": 4.306, "highest_filled_state_shares": {"Si": 0.0, "O": 0.96, "Hf": 0.04, "Sc": 0.0, "Be": 0.0}, "lowest_empty_state_shares": {"Si": 0.0, "O": 0.39, "Hf": 0.6, "Sc": 0.0, "Be": 0.0}, "threshold_shift_V": -0.717, "largest_force_left_eV_per_angstrom": 0.09, "dopants": {"Be": {"effective_coordination_number": 3.26, "oxygen_bond_angstrom": 1.593, "share_of_its_oxygens_on_Si": 0.67, "share_of_its_oxygens_on_Hf": 0.5}, "Sc": {"effective_coordination_number": 4.95, "oxygen_bond_angstrom": 2.097, "share_of_its_oxygens_on_Si": 0.6, "share_of_its_oxygens_on_Hf": 0.5}}, "Si_O_Si_bridges": 40, "oxygens_on_one_Si": 16, "O_O_bonds": 0}, "structure_from_the_learned_potentials": {"cell_angstrom": [10.5, 10.5, 28.0], "elements": "Si O Si O O O O O O Si O O Si O O O Si O O O Si O O O Si O O O O O Si O Si Si Si Si Si Si O O O O O Si Si O O O Si O O Si O Si Si O O Si O Si O O O O Si O O O O O Si O O O O Hf O O O O Hf O O Hf O Hf Hf O O O O O Hf O Hf O Hf O Hf Hf Hf O Hf O Hf O Hf O Hf O O Hf O O Hf O Hf O O O O O O Hf Hf Hf Hf O O O O Hf O O O O O O O O O Hf O O O O Sc Be Be Be Sc O O Be O Be O O O O Be", "tags": "11010110011110111000000011111010111100011100100100101001100110111001000112222112122212121111211211121212221122211211221112111221122222221111221211111111111111111", "positions_angstrom": [[6.547, 4.283, 14.195], [10.201, 2.756, 13.27], [9.562, 9.841, 6.565], [0.428, 7.638, 12.09], [8.583, 8.67, 5.957], [9.612, 4.616, 11.634], [2.274, 1.527, 12.972], [3.155, 3.699, 8.12], [9.185, 4.072, 5.86], [3.093, 5.399, 11.43], [2.471, 0.419, 10.198], [0.275, 0.682, 11.612], [7.836, 8.094, 9.757], [2.905, 9.26, 7.853], [4.484, 9.352, 10.061], [5.892, 3.28, 10.141], [2.958, 9.503, 9.48], [1.441, 1.63, 7.556], [7.373, 2.01, 6.04], [2.531, 6.176, 7.57], [7.741, 3.559, 6.491], [5.068, 5.57, 7.85], [2.299, 7.861, 5.629], [6.284, 1.317, 8.311], [1.912, 0.509, 11.763], [1.14, 3.162, 9.826], [8.827, 6.894, 10.221], [4.512, 4.782, 11.836], [8.423, 0.866, 12.484], [8.574, 0.166, 7.582], [7.91, 0.352, 10.992], [7.752, 3.458, 8.147], [5.496, 8.997, 11.267], [6.952, 2.511, 9.189], [5.967, 4.168, 11.504], [9.999, 1.166, 12.953], [7.122, 0.737, 7.055], [2.515, 6.272, 5.952], [0.587, 4.054, 7.576], [2.279, 9.525, 12.378], [6.33, 3.331, 12.848], [3.255, 5.687, 9.885], [2.121, 0.061, 5.652], [1.067, 1.28, 5.987], [4.713, 0.76, 15.426], [4.037, 5.784, 5.476], [10.129, 0.573, 5.652], [2.053, 8.308, 10.114], [3.575, 5.255, 8.404], [0.416, 9.106, 7.077], [7.112, 5.276, 11.291], [7.108, 8.424, 6.656], [3.743, 7.331, 19.085], [5.492, 5.781, 6.289], [1.964, 9.177, 6.527], [8.467, 9.561, 10.202], [3.392, 10.295, 15.344], [1.657, 3.068, 8.292], [7.347, 8.009, 8.215], [8.582, 5.929, 11.52], [6.515, 7.917, 10.654], [6.373, 9.893, 6.496], [2.971, 6.878, 12.138], [1.779, 4.578, 11.88], [1.874, 8.103, 11.72], [0.985, 2.749, 5.278], [1.237, 5.369, 5.404], [7.979, 1.72, 10.166], [6.233, 7.219, 6.023], [6.572, 4.59, 5.963], [0.334, 4.105, 5.975], [5.831, 0.365, 14.311], [3.894, 2.12, 15.544], [2.358, 8.061, 20.902], [0.595, 3.128, 22.717], [4.107, 6.947, 21.188], [5.853, 5.541, 20.703], [7.924, 9.541, 14.093], [3.974, 10.414, 18.768], [7.612, 0.321, 22.654], [3.885, 4.103, 16.085], [4.103, 3.132, 22.715], [0.602, 0.319, 22.66], [4.101, 1.696, 21.19], [8.687, 6.73, 12.942], [0.607, 6.944, 21.195], [9.741, 0.244, 18.244], [7.599, 3.13, 22.713], [7.674, 6.656, 19.068], [7.957, 5.313, 16.913], [6.424, 8.653, 17.833], [7.332, 7.411, 15.769], [9.35, 4.28, 22.29], [10.029, 8.132, 14.666], [2.49, 9.107, 18.89], [2.346, 0.284, 20.705], [6.457, 6.58, 17.472], [1.668, 3.116, 15.568], [9.467, 5.787, 18.468], [2.349, 4.279, 22.29], [1.113, 2.809, 17.591], [5.851, 2.812, 20.895], [2.718, 5.69, 18.543], [4.1, 5.571, 22.656], [0.597, 1.694, 21.188], [4.114, 8.38, 22.717], [4.411, 7.018, 13.93], [0.839, 6.556, 19.061], [5.852, 4.281, 22.284], [7.607, 8.38, 22.715], [5.858, 8.064, 20.893], [8.816, 6.195, 15.221], [0.516, 9.407, 18.817], [9.35, 5.54, 20.709], [1.174, 7.227, 15.824], [10.228, 4.084, 17.921], [9.36, 9.532, 22.286], [9.361, 8.062, 20.902], [3.362, 5.07, 14.387], [8.738, 9.957, 16.485], [4.992, 8.452, 12.659], [0.612, 8.377, 22.722], [2.913, 3.643, 18.056], [5.981, 10.359, 18.645], [6.847, 9.351, 15.772], [7.603, 1.696, 21.184], [5.86, 9.529, 22.285], [0.438, 1.698, 19.119], [0.616, 1.01, 16.752], [5.855, 0.287, 20.703], [7.598, 5.573, 22.662], [7.607, 6.947, 21.189], [4.104, 0.321, 22.658], [2.348, 2.808, 20.905], [9.356, 0.287, 20.698], [2.344, 5.536, 20.707], [0.277, 5.633, 14.589], [5.826, 3.757, 15.505], [2.357, 8.523, 16.966], [4.932, 8.185, 15.518], [0.601, 5.569, 22.667], [2.359, 9.53, 22.29], [7.712, 0.892, 18.884], [9.349, 2.814, 20.897], [6.03, 5.803, 13.955], [8.224, 4.366, 14.193], [1.506, 4.256, 13.966], [9.93, 7.656, 13.182], [9.363, 9.644, 14.932], [0.611, 4.009, 10.946], [1.805, 1.092, 15.002], [4.74, 5.484, 17.398], [2.631, 7.808, 14.586], [3.402, 8.759, 15.696], [10.381, 0.294, 14.252], [9.221, 3.899, 13.049], [5.698, 0.448, 16.714], [2.143, 5.695, 16.666], [6.443, 10.36, 11.646], [9.932, 6.882, 16.85], [7.012, 0.039, 13.335]]}, "structure_after_r2SCAN": {"cell_angstrom": [10.5, 10.5, 28.0], "elements": "Si O Si O O O O O O Si O O Si O O O Si O O O Si O O O Si O O O O O Si O Si Si Si Si Si Si O O O O O Si Si O O O Si O O Si O Si Si O O Si O Si O O O O Si O O O O O Si O O O O Hf O O O O Hf O O Hf O Hf Hf O O O O O Hf O Hf O Hf O Hf Hf Hf O Hf O Hf O Hf O Hf O O Hf O O Hf O Hf O O O O O O Hf Hf Hf Hf O O O O Hf O O O O O O O O O Hf O O O O Sc Be Be Be Sc O O Be O Be O O O O Be", "tags": "11010110011110111000000011111010111100011100100100101001100110111001000112222112122212121111211211121212221122211211221112111221122222221111221211111111111111111", "positions_angstrom": [[6.73, 3.975, 14.126], [10.356, 2.521, 13.154], [9.562, 9.841, 6.565], [0.488, 7.615, 12.046], [8.583, 8.67, 5.957], [9.793, 4.477, 11.561], [2.416, 1.423, 12.964], [3.155, 3.699, 8.12], [9.185, 4.072, 5.86], [3.183, 5.311, 11.431], [2.684, 0.338, 10.225], [0.445, 0.479, 11.57], [7.942, 7.987, 9.728], [2.905, 9.26, 7.853], [4.606, 9.157, 10.011], [5.887, 3.271, 10.097], [3.074, 9.414, 9.479], [1.441, 1.63, 7.556], [7.373, 2.01, 6.04], [2.531, 6.176, 7.57], [7.741, 3.559, 6.491], [5.068, 5.57, 7.85], [2.299, 7.861, 5.629], [6.284, 1.317, 8.311], [2.078, 0.393, 11.761], [1.156, 3.066, 9.809], [8.958, 6.785, 10.16], [4.697, 4.913, 11.828], [8.556, 0.629, 12.457], [8.574, 0.166, 7.582], [7.957, 0.232, 10.959], [7.752, 3.458, 8.147], [5.604, 8.8, 11.24], [6.971, 2.486, 9.195], [6.074, 4.119, 11.471], [10.147, 0.925, 12.909], [7.122, 0.737, 7.055], [2.515, 6.272, 5.952], [0.587, 4.054, 7.576], [2.438, 9.414, 12.408], [6.386, 3.154, 12.726], [3.275, 5.636, 9.892], [2.121, 0.061, 5.652], [1.067, 1.28, 5.987], [4.961, 0.341, 15.417], [4.037, 5.784, 5.476], [10.129, 0.573, 5.652], [2.146, 8.249, 10.119], [3.575, 5.255, 8.404], [0.416, 9.106, 7.077], [7.306, 5.117, 11.237], [7.108, 8.424, 6.656], [4.019, 6.733, 19.066], [5.492, 5.781, 6.289], [1.964, 9.177, 6.527], [8.552, 9.472, 10.141], [3.646, 9.869, 15.299], [1.657, 3.068, 8.292], [7.347, 8.009, 8.215], [8.761, 5.795, 11.465], [6.656, 7.742, 10.648], [6.373, 9.893, 6.496], [2.986, 6.758, 12.14], [1.967, 4.358, 11.858], [1.964, 8.017, 11.723], [0.985, 2.749, 5.278], [1.237, 5.369, 5.404], [7.958, 1.646, 10.192], [6.233, 7.219, 6.023], [6.572, 4.59, 5.963], [0.334, 4.105, 5.975], [6.082, 0.019, 14.292], [4.13, 1.69, 15.559], [2.64, 7.341, 20.882], [0.876, 2.408, 22.697], [4.388, 6.227, 21.169], [6.134, 4.821, 20.683], [8.18, 9.189, 14.042], [4.248, 9.905, 18.788], [7.893, -0.399, 22.634], [4.116, 3.685, 16.02], [4.384, 2.412, 22.696], [0.883, -0.401, 22.64], [4.382, 0.976, 21.171], [8.876, 6.5, 12.928], [0.888, 6.224, 21.176], [10.023, -0.348, 18.253], [7.88, 2.41, 22.693], [7.935, 6.038, 19.03], [8.223, 4.823, 16.804], [6.689, 8.145, 17.812], [7.623, 6.994, 15.766], [9.631, 3.56, 22.27], [10.309, 7.794, 14.707], [2.797, 8.543, 18.918], [2.627, -0.436, 20.686], [6.735, 6.069, 17.427], [1.858, 2.644, 15.542], [9.719, 5.178, 18.412], [2.63, 3.559, 22.271], [1.362, 2.239, 17.558], [6.132, 2.092, 20.876], [2.964, 5.117, 18.521], [4.381, 4.851, 22.637], [0.878, 0.974, 21.168], [4.395, 7.66, 22.697], [4.613, 6.684, 13.844], [1.091, 5.889, 19.041], [6.133, 3.561, 22.265], [7.888, 7.66, 22.695], [6.139, 7.344, 20.874], [9.095, 5.788, 15.191], [0.815, 8.807, 18.776], [9.631, 4.82, 20.69], [1.452, 6.774, 15.824], [10.414, 3.453, 17.852], [9.641, 8.812, 22.266], [9.642, 7.342, 20.882], [3.571, 4.648, 14.318], [8.989, 9.524, 16.459], [5.107, 8.189, 12.607], [0.893, 7.657, 22.703], [3.144, 3.119, 17.993], [6.253, 9.84, 18.612], [7.105, 8.907, 15.725], [7.884, 0.976, 21.164], [6.141, 8.809, 22.266], [0.728, 1.086, 19.086], [0.938, 0.433, 16.701], [6.136, -0.433, 20.683], [7.879, 4.853, 22.643], [7.888, 6.227, 21.17], [4.385, -0.399, 22.639], [2.63, 2.088, 20.885], [9.637, -0.433, 20.679], [2.625, 4.816, 20.687], [0.525, 5.215, 14.513], [6.049, 3.344, 15.403], [2.678, 8.034, 16.967], [5.194, 7.79, 15.437], [0.882, 4.849, 22.648], [2.64, 8.81, 22.271], [8.0, 0.314, 18.913], [9.63, 2.094, 20.877], [6.246, 5.511, 13.981], [8.396, 4.048, 14.067], [1.744, 3.767, 13.906], [10.085, 7.452, 13.208], [9.612, 9.308, 14.923], [0.73, 3.901, 10.96], [2.038, 0.649, 14.973], [5.016, 4.979, 17.343], [2.864, 7.42, 14.577], [3.657, 8.334, 15.683], [10.537, 0.036, 14.194], [9.422, 3.698, 12.948], [5.936, -0.025, 16.699], [2.422, 5.222, 16.627], [6.537, 10.166, 11.625], [10.222, 6.356, 16.845], [7.267, -0.272, 13.341]]}, "run_times": ["melt and quench of 2 cells with the learned potential PET-MAD, 64 runs (161 atoms): 1,920 to 4,810 s each on 4 vCPUs (AMD EPYC, Intel Xeon).", "r²SCAN relaxation, 128 runs (161 atoms): 111 to 1,269 s each on 16 vCPUs (AMD EPYC, Intel Xeon).", "HSE06 single point, 4 runs (161 atoms): 605 to 812 s each on 16 vCPUs (AMD EPYC, Intel Xeon)."]}